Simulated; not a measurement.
{"formula": "RbYPuCl6", "space_group": "P-31c", "property": "electric field gradients and quadrupole couplings", "method": {"name": "r²SCAN+U (U = 1 eV on Pu)", "program": "dft", "known_error": "In our tests on 74 crystals, none a known magnet or with a U, 83 quadrupole couplings lay typically 10% from the measured ones, but small ones can be far off, and in four salts with nearly degenerate d orbitals Fe's Mössbauer splittings were mostly 1.6 to 3 times too large."}, "notes": ["The gradients are for atoms at rest. Vzz is the tensor's principal value of largest size. A coupling is the size of eQVzz/h, for the isotope's tabulated quadrupole moment Q (Stone, IAEA, INDC(NDS)-0833, 2021).", "Spin–orbit coupling is left out, which can move the gradients at and beside Pu. In our tests it moved some heavy elements' by next to nothing, and Bi's in Bi₂Se₃ by over half.", "The gradients are those of the magnetic state, whose order, uneven filling of the orbitals or slight distortion can give a site a gradient or an asymmetry that the structure's symmetry forbids. Where it makes a site's atoms differ, the largest is given. An NQR line leaves out the hyperfine field of that order, which would split it.", "The remaining notes are on the crystal's structure and ground state.", "With spin–orbit coupling a gap in r²SCAN+U is usually too narrow, so it needn't be nearer the real one than the gap without.", "r²SCAN+U can choose the wrong magnetic order, or give one to a crystal that really has none."], "caution": "The crystal's structure or ground state is in some doubt; see the notes after the results.", "structure": {"cell": {"a": 7.27, "c": 13.801}, "sites": [["Rb", "2b", 0, 0, 0], ["Y", "2c", "1/3", "2/3", 0.25], ["Pu", "2d", "2/3", "1/3", 0.25], ["Cl", "12i", 0.0228, 0.3806, 0.1398]], "relaxed_in": "r²SCAN+U (U = 1 eV on Pu)", "starting_structure": "a calculated one from the Alexandria database"}, "values": {"sites": {"Rb": {"Vzz_1e21_V_per_m2": -0.29, "asymmetry": 0.0, "isotope": "87Rb", "quadrupole_coupling_size_MHz": 0.943, "highest_NQR_line_MHz": 0.471}, "Y": {"Vzz_1e21_V_per_m2": -0.144, "asymmetry": 0.0}, "Pu": {"Vzz_1e21_V_per_m2": null}, "Cl": {"Vzz_1e21_V_per_m2": -3.23, "asymmetry": 0.72, "Vzz_axis": "at 88° to its shortest bond (to Y)", "isotope": "35Cl", "quadrupole_coupling_size_MHz": 6.39, "highest_NQR_line_MHz": 3.46}}}, "ground_state": {"method": "r²SCAN+U", "program": "dft", "energy_above_hull_meV_per_atom": 17, "magnetic_order": "ferromagnetic", "kind_of_order_is_decided_in_this_method": false}, "notes_on_the_results": {"notes": ["In 10²¹ V/m², Vzz comes out as +9.47 (asymmetry 0.00) at Pu. That isn't given as a value, since the f shell may be partly filled, and this calculation can't be relied on for which of its orbitals are filled.", "By Löwdin's projections, Cl's p orbital along the axis of Vzz holds 1.88 electrons, and the two across it 1.82 each on average. These counts move charge from anions to cations, so they compare only between sites with like neighbours, and to about 0.03 electron. In our tests an imbalance of under 0.2 electron followed the gradient poorly.", "The remaining notes are on the crystal's structure and ground state.", "The lowest calculated mixture of competing phases rests on the fitted energy of Pu, with which that metal's compounds can be off by 1 eV for each of its atoms. Alloys and other metal-rich compounds of Pu are left out in r²SCAN+U, and one of them might lower the mixture.", "The ground state's moments on plutonium are the spins alone, without the orbital moments that spin–orbit coupling brings. The real moments on plutonium, and their order, may be quite different, or they may vanish.", "The magnetic order is undecided, since the lowest states are too close to rank with confidence. The spins lie 7.3 Å or more apart and hardly couple, so they would be paramagnetic at all but the lowest temperatures.", "The electrons with a U may settle in several states, and this is the lowest that a search found in this cell."]}, "run_times": {"this_property": ["r²SCAN+U single point with electric field gradients (18 atoms, 75 k-points, spin-polarised): 46 s on 16 vCPUs (Intel Xeon).", "r²SCAN+U single point (18 atoms, 75 k-points, spin-polarised): 48 s on 16 vCPUs (Intel Xeon).", "Together these used 25 vCPU-minutes."]}}